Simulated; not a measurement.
{"material": "Pmmn Cu₃Ge(001) on I4/mmm In(001)", "family": "joints between two conductors", "design": {"substrate": "In", "film": "Cu3Ge", "fit": 1}, "method": "One abrupt interface between two stoichiometric slabs in vacuum, at 0 K, with the film strained to the substrate. Indices are on the axes of each space group's standard setting. Each crystal was relaxed beforehand in r²SCAN+rVV10 in VASP. The learned potential PET-MAD ranked its faces and endings, and with D3 chose the arrangement, and but for magnetic metals and some other magnets set the film's thinning and inner displacements and each slab's far face, which DFT holds as they are. r²SCAN+rVV10 in our DFT code (PAW, 480 eV, dipole correction) relaxed up to 6 Å on each side of the interface, and the same atoms of each slab alone, for up to three pairs of endings. The values are those of the pair with the highest work of separation less the cost of its two cuts, which is the potential's less what the bare slabs gain in DFT.", "check_against_measurements": {"summary": "The works were compared with published values for 30 pairs. The 6 pairs of solid elements, whose values rest on estimated surface energies, were 0.27 J/m² off (root mean square), but the 24 of a metal on a carbide, nitride or boride, mostly measured as liquid drops and then raised by 28% (the median by which the solid metals' calculated surface energies exceed their liquids' measured surface tensions), were 1.3 J/m² too high on average, and their differences hardly beat predicting none (1.15 against 1.26 J/m²). The work functions of 41 faces, nearly all of elements, were 0.31 eV off, and 0.11 eV too low on average. Works between other compounds, and the distance, are unchecked. About a fifth of the library was added after this comparison: most of its magnets, ordered alloys and semimetals, every crystal of over 24 atoms, and those with Pr, Nd or a noble gas.", "properties": {"work of separation": {"bar": "missed, with an error in a change of 1.18 J/m², against a bar of 0.45 and 1.44 for predicting no change", "least_change_taken_as_resolved": "1.45 J/m²"}, "contact potential": {"bar": "missed, with an error in a change of 0.41 eV, against a bar of 0.30 and 0.82 for predicting no change", "least_change_taken_as_resolved": "0.45 eV"}}}, "warnings": ["Nothing tests how far the two crystals would react in time, or whether this interface could be grown. Other faces, endings or oxygen contents can give very different values."], "caution": "Some of these results are doubtful; see the notes after them.", "substrate": {"formula": "In", "space_group": "I4/mmm", "face": "(001)", "cells_in_the_ending": 1, "outer_planes_before_relaxing": "In, In at 2.4 Å", "bare_work_function_eV": 4.08}, "film": {"formula": "Cu3Ge", "space_group": "Pmmn", "face": "(001)", "cells_in_the_ending": 1, "outer_planes_before_relaxing": "Cu₂, CuGe at 0.8 Å, CuGe at 2.3 Å", "on_the_relaxed_bare_face": "each element's outermost atom lies at a depth of 0.0 Å for Cu and 0.3 Å for Ge", "note": "The lattice lengths are the unstrained crystal's, and the bare levels the strained film's.", "bare_work_function_eV": 4.62}, "fit": "4 cells of Cu₃Ge(001) on 8 of In(001), with [1-10] along [100], in 87.5 Å² and 136 atoms; the film is strained by +2.3% and −1.4% in the plane and −0.2% along its normal", "values": {"work_of_separation_J_per_m2": 1.57, "shortest_distance_across_A": 2.6, "contact_potential_eV": 0.53}, "standard_errors": {"work_of_separation_J_per_m2": 0.05, "contact_potential_eV": 0.03, "shortest_distance_across_A": 0.01}, "definitions": {"work_of_separation_J_per_m2": "The energy to part the interface into two relaxed slabs, with the film still strained.", "shortest_distance_across_A": "The shortest distance between an atom of the substrate and one of the film.", "contact_potential_eV": "The film's work function less the substrate's, on the bare faces that join.", "standard_errors": "Rough allowances for tied endings, a field in a slab, charge in r²SCAN's bands or a semimetal's gap on the k-mesh. They aren't statistical, and leave out the method's own error."}, "search": ["the learned potential PET-MAD, with D3's dispersion, relaxed 32 placings of 2 pairs of endings, and has a work of separation of 1.80 J/m² for this one", "Cu₃Ge ends, before relaxing and in one cell of its face, in Cu₂, CuGe at 0.8 Å, CuGe at 2.3 Å"], "other_endings": ["in the same DFT with Cu₃Ge ending in CuGe, Cu₂ at 0.8 Å, Cu₂ at 2.3 Å, CuGe at 3.0 Å, which ranks 0.03 J/m² behind: contact potential +0.59 eV and work of separation 1.47 J/m², with a bare work function of 4.68 eV for Cu₃Ge and Cu–In nearest across (its joined cell's furthest atom, of In, moved 1.20 Å; less sure, for a slab that may have changed form)", "another pair of endings ties with the first, in this ranking or in the potential's alone, so its values could have come first"], "bonding": "shortest distance across 2.60 Å (Cu–In, the film's atom first); contacts within 1.17 times their covalent radii and 0.7 Å of both atoms' shortest: Cu–In 32.0 per nm² at 2.60–3.14 Å", "structure": {"cell_A": [[-6.614, 0.0, 0.0], [-3.307, -13.228, 0.0], [0.0, 0.0, 38.4]], "symbols": "In In In In In In In In In In In In In In In In In In In In In In In In In In In In In In In In In In In In In In In In Cu Cu Ge Cu Cu Ge Cu Cu Cu Cu Ge Cu Cu Ge Cu Cu Cu Cu Ge Cu Cu Ge Cu Cu Cu Cu Ge Cu Cu Ge Cu Cu Cu Cu Ge Cu Cu Ge Cu Cu Cu Cu Ge Cu Cu Ge Cu Cu Cu Cu Ge Cu Cu Ge Cu Cu Cu Cu Ge Cu Cu Ge Cu Cu Cu Cu Ge Cu Cu Ge Cu Cu Cu Cu Ge Cu Cu Ge Cu Cu Cu Cu Ge Cu Cu Ge Cu Cu Cu Cu Ge Cu Cu Ge Cu Cu", "substrate_atoms": 40, "positions_from_the_learned_potential_A": [[-6.61, -9.92, 7.62], [-4.96, -8.27, 9.98], [-6.61, -9.92, 12.34], [-4.97, -8.64, 14.68], [-5.78, -10.06, 17.34], [-6.61, -6.62, 7.62], [-4.96, -4.97, 9.98], [-6.61, -6.61, 12.34], [-5.3, -4.91, 14.62], [-7.79, -6.62, 17.34], [-6.61, -3.31, 7.62], [-4.96, -1.66, 9.98], [-6.61, -3.31, 12.34], [-4.94, -1.6, 14.76], [-6.92, -3.39, 16.78], [-3.31, -9.92, 7.62], [-8.27, -8.27, 9.98], [-3.31, -9.92, 12.34], [-8.21, -8.06, 14.6], [-2.5, -9.77, 16.83], [-3.31, -6.62, 7.62], [-1.65, -4.97, 9.98], [-3.31, -6.61, 12.34], [-2.12, -4.94, 14.84], [-4.48, -6.72, 16.83], [-3.31, -3.31, 7.62], [-1.65, -1.66, 9.98], [-3.31, -3.31, 12.34], [-1.62, -1.71, 14.57], [-3.69, -3.36, 17.27], [-3.31, -0.0, 7.62], [-4.96, -11.58, 9.98], [-6.61, -13.23, 12.34], [-4.09, -11.76, 14.93], [-2.9, -0.16, 16.8], [-6.61, -0.0, 7.62], [-8.27, -11.58, 9.98], [-3.31, -13.23, 12.34], [-7.46, -11.46, 14.84], [-6.23, -0.1, 17.32], [-2.83, -2.44, 30.78], [-4.89, -4.1, 30.77], [-5.1, -1.62, 30.42], [-6.34, -13.19, 30.27], [-3.86, -3.27, 28.64], [-1.8, -1.61, 28.64], [-4.08, -0.8, 28.03], [-6.13, -2.43, 28.03], [-2.83, -2.43, 26.49], [-4.9, -4.1, 26.49], [-5.11, -1.61, 25.83], [-6.35, -13.19, 25.79], [-3.87, -3.27, 24.3], [-1.8, -1.61, 24.26], [-4.07, -0.79, 23.57], [-6.14, -2.44, 23.57], [-2.83, -2.43, 22.08], [-4.9, -4.1, 22.08], [-5.11, -1.61, 21.4], [-6.35, -13.19, 21.34], [-3.86, -3.26, 19.89], [-1.8, -1.62, 19.82], [-4.08, -0.79, 19.11], [-6.14, -2.41, 19.11], [-6.97, -5.75, 30.78], [-2.41, -7.4, 30.77], [-2.62, -4.92, 30.42], [-7.17, -3.27, 30.27], [-8.0, -6.57, 28.64], [-5.93, -4.92, 28.64], [-1.6, -4.1, 28.03], [-3.65, -5.73, 28.03], [-6.97, -5.74, 26.49], [-2.42, -7.4, 26.49], [-2.63, -4.92, 25.83], [-7.17, -3.27, 25.79], [-8.0, -6.57, 24.3], [-5.93, -4.92, 24.26], [-1.59, -4.09, 23.57], [-3.66, -5.74, 23.57], [-6.96, -5.74, 22.09], [-2.43, -7.41, 22.09], [-2.62, -4.92, 21.4], [-7.18, -3.27, 21.34], [-8.01, -6.58, 19.93], [-5.91, -4.91, 19.82], [-1.57, -4.11, 19.07], [-3.64, -5.72, 19.11], [-4.49, -9.05, 30.78], [-6.54, -10.71, 30.77], [-6.76, -8.23, 30.42], [-4.69, -6.58, 30.27], [-5.52, -9.88, 28.64], [-3.45, -8.23, 28.64], [-5.73, -7.41, 28.03], [-7.79, -9.04, 28.03], [-4.49, -9.05, 26.49], [-6.55, -10.71, 26.49], [-6.76, -8.23, 25.83], [-4.69, -6.57, 25.79], [-5.52, -9.88, 24.3], [-3.45, -8.23, 24.26], [-5.72, -7.4, 23.58], [-7.8, -9.05, 23.58], [-4.48, -9.05, 22.09], [-6.56, -10.72, 22.09], [-6.76, -8.23, 21.41], [-4.69, -6.57, 21.34], [-5.52, -9.86, 19.91], [-3.46, -8.23, 19.82], [-5.73, -7.4, 19.1], [-7.8, -9.04, 19.08], [-8.62, -12.36, 30.78], [-0.76, -0.79, 30.77], [-4.28, -11.54, 30.42], [-8.82, -9.88, 30.27], [-9.65, -13.19, 28.64], [-7.59, -11.53, 28.64], [-3.25, -10.72, 28.03], [-5.31, -12.35, 28.03], [-8.62, -12.36, 26.49], [-0.77, -0.79, 26.49], [-4.28, -11.53, 25.83], [-8.83, -9.88, 25.79], [-9.65, -13.19, 24.3], [-7.59, -11.53, 24.26], [-3.24, -10.71, 23.58], [-5.32, -12.36, 23.57], [-8.62, -12.36, 22.09], [-0.77, -0.8, 22.09], [-4.28, -11.53, 21.41], [-8.82, -9.87, 21.34], [-9.67, -13.18, 19.91], [-7.6, -11.54, 19.83], [-3.27, -10.74, 19.14], [-5.32, -12.33, 19.09]], "relaxed_positions_A": [[-6.61, -9.92, 7.62], [-4.96, -8.27, 9.98], [-6.61, -9.92, 12.34], [-4.96, -8.57, 14.67], [-5.69, -10.02, 17.42], [-6.61, -6.62, 7.62], [-4.96, -4.97, 9.98], [-6.61, -6.61, 12.34], [-5.16, -4.83, 14.62], [-7.91, -6.62, 17.44], [-6.61, -3.31, 7.62], [-4.96, -1.66, 9.98], [-6.61, -3.31, 12.34], [-4.95, -1.55, 14.78], [-6.97, -3.29, 16.83], [-3.31, -9.92, 7.62], [-8.27, -8.27, 9.98], [-3.31, -9.92, 12.34], [-8.21, -8.1, 14.62], [-2.43, -9.85, 16.87], [-3.31, -6.62, 7.62], [-1.65, -4.97, 9.98], [-3.31, -6.61, 12.34], [-1.96, -4.95, 14.82], [-4.57, -6.67, 16.88], [-3.31, -3.31, 7.62], [-1.65, -1.66, 9.98], [-3.31, -3.31, 12.34], [-1.64, -1.67, 14.56], [-3.74, -3.35, 17.38], [-3.31, -0.0, 7.62], [-4.96, -11.58, 9.98], [-6.61, -13.23, 12.34], [-4.19, -11.71, 14.95], [-2.94, -0.14, 16.86], [-6.61, -0.0, 7.62], [-8.27, -11.58, 9.98], [-3.31, -13.23, 12.34], [-7.51, -11.48, 14.82], [-6.27, -0.05, 17.42], [-2.83, -2.45, 30.93], [-4.89, -4.11, 30.93], [-5.1, -1.63, 30.58], [-6.34, -13.2, 30.43], [-3.86, -3.28, 28.8], [-1.79, -1.63, 28.8], [-4.07, -0.81, 28.19], [-6.13, -2.44, 28.19], [-2.83, -2.45, 26.65], [-4.89, -4.11, 26.65], [-5.1, -1.63, 25.99], [-6.34, -13.2, 25.94], [-3.86, -3.28, 24.46], [-1.79, -1.62, 24.42], [-4.06, -0.8, 23.7], [-6.14, -2.45, 23.71], [-2.82, -2.44, 22.22], [-4.89, -4.11, 22.22], [-5.1, -1.63, 21.5], [-6.34, -13.2, 21.46], [-3.84, -3.28, 20.0], [-1.79, -1.63, 19.92], [-4.08, -0.81, 19.19], [-6.12, -2.44, 19.19], [-6.96, -5.76, 30.93], [-2.4, -7.42, 30.93], [-2.62, -4.94, 30.58], [-7.16, -3.28, 30.43], [-7.99, -6.58, 28.8], [-5.93, -4.93, 28.8], [-1.59, -4.12, 28.19], [-3.65, -5.75, 28.19], [-6.96, -5.75, 26.65], [-2.41, -7.42, 26.65], [-2.62, -4.93, 25.99], [-7.17, -3.28, 25.94], [-7.99, -6.59, 24.46], [-5.93, -4.93, 24.42], [-1.58, -4.1, 23.7], [-3.65, -5.76, 23.71], [-6.95, -5.75, 22.22], [-2.42, -7.42, 22.23], [-2.62, -4.93, 21.5], [-7.17, -3.28, 21.46], [-8.0, -6.59, 20.04], [-5.91, -4.92, 19.92], [-1.56, -4.13, 19.13], [-3.62, -5.74, 19.17], [-4.48, -9.07, 30.93], [-6.54, -10.72, 30.93], [-6.75, -8.24, 30.58], [-4.68, -6.59, 30.43], [-5.51, -9.89, 28.8], [-3.45, -8.24, 28.8], [-5.73, -7.42, 28.19], [-7.78, -9.05, 28.19], [-4.48, -9.06, 26.65], [-6.55, -10.72, 26.65], [-6.75, -8.24, 25.99], [-4.69, -6.59, 25.94], [-5.51, -9.89, 24.46], [-3.45, -8.24, 24.42], [-5.72, -7.41, 23.7], [-7.79, -9.07, 23.7], [-4.48, -9.06, 22.23], [-6.56, -10.73, 22.22], [-6.76, -8.24, 21.5], [-4.68, -6.58, 21.45], [-5.52, -9.88, 20.02], [-3.46, -8.24, 19.92], [-5.74, -7.43, 19.16], [-7.8, -9.06, 19.14], [-8.62, -12.37, 30.93], [-0.75, -0.8, 30.93], [-4.27, -11.55, 30.58], [-8.82, -9.9, 30.43], [-9.65, -13.2, 28.8], [-7.58, -11.55, 28.8], [-3.25, -10.73, 28.19], [-5.3, -12.36, 28.19], [-8.61, -12.37, 26.65], [-0.76, -0.8, 26.65], [-4.27, -11.55, 25.99], [-8.82, -9.89, 25.94], [-9.65, -13.2, 24.46], [-7.58, -11.55, 24.42], [-3.24, -10.72, 23.71], [-5.31, -12.37, 23.7], [-8.61, -12.37, 22.22], [-0.76, -0.81, 22.23], [-4.28, -11.55, 21.5], [-8.82, -9.89, 21.46], [-9.66, -13.21, 20.02], [-7.59, -11.55, 19.93], [-3.27, -10.76, 19.2], [-5.32, -12.37, 19.16]], "largest_force_eV_per_A": 0.034}, "notes_on_the_results": {"warnings": ["The joined cell has rearranged, moving an atom of In in In by 1.3 Å, and another search could end elsewhere.", "The calculated cell of In differs in shape from its measured one by over 5%, so the fit and the strains may not be the real crystal's."]}, "run_times": ["structure search with the learned potential PET-MAD and D3 (136 atoms): 145 s on 16 vCPUs (Intel Xeon).", "r²SCAN+rVV10 relaxation of a slab in our DFT code, 5 runs (40 to 136 atoms): 43 to 1,001 s each on 16 vCPUs (AMD EPYC, Intel Xeon).", "r²SCAN+rVV10 single point of a slab in our DFT code, 2 runs (136 atoms): 440 to 465 s each on 60 vCPUs (Intel Xeon).", "r²SCAN+rVV10 single point of a slab in our DFT code, 3 runs (40 to 96 atoms): 41 to 333 s each on 16 vCPUs (AMD EPYC)."]}